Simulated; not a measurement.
{"formula": "Bi2TeS2", "space_group": "R3m", "property": "point defect", "of": {"defect": "F on Te's site"}, "method": {"name": "DD-RSH-CAM supercell at one k-point, with the atoms held where r²SCAN+rVV10 left them after a search in PBEsol, and corrected for its size", "program": "VASP 6.6.1, with our DFT code for the band gap and the permittivities, and pydefect 0.10.1 for the correction", "known_error": "Seventeen donors' levels were 0.19 eV from measured ones on average, but the six deeper than 0.1 eV were 0.4 off and the worst 1.7."}, "notes": ["Charges from +1 to −1 were calculated, in a supercell of 50 atoms whose images lie 10.9 Å apart. There, at one mean-value k-point, away from Γ, VASP relaxed eleven defect structures with PBEsol, and then, with r²SCAN+rVV10, the best at each charge that the defect held. A relaxation stops, often at its first step in the second functional, once it is predicted to gain under 4 meV more in the first or 8 meV in the second, and that gain is counted. One that runs out of steps may have up to 50 meV left. The size correction (after Kumagai and Oba) uses a static permittivity of 14 to 89 by axis.", "Only the nearest neighbours are listed, so longer bonds may be left out.", "A shallow level's depth isn't the hybrid's own, since the model takes its mass and permittivity from the study in r²SCAN.", "The remaining notes are on the crystal's structure and ground state.", "The ground state's two gaps alone don't show whether spin–orbit coupling has inverted the bands.", "Without spin–orbit coupling, the gap in r²SCAN+rVV10 of a compound of Pb, Bi or Po can be far wider than the real one, as it is in PbTe and Bi₂Te₃.", "With spin–orbit coupling a gap in r²SCAN+rVV10 is usually too narrow, unless the bands are inverted, so it needn't be nearer the real one than the gap without."], "structure": {"cell": {"a": 4.135, "c": 29.173}, "sites": [["Bi", "3a", 0, 0, 0], ["Bi", "3a", 0, 0, 0.2097], ["Te", "3a", 0, 0, 0.3957], ["S", "3a", 0, 0, 0.6035], ["S", "3a", 0, 0, 0.829]], "relaxed_in": "r²SCAN+rVV10", "starting_structure": "a calculated one, made by putting other elements into a structure from the Materials Project or the Crystallography Open Database and relaxing it with the learned potential PET-OMat"}, "values": {"host_band_gap_eV": 1.08, "stable_charges": [1, 0], "transition_levels": [{"charges": "+1/0", "above_valence_band_eV": 1.08, "below_conduction_band_eV": 0.0, "kind": "shallow donor"}]}, "ground_state": {"method": "r²SCAN+rVV10", "program": "our DFT code", "energy_above_hull_meV_per_atom": 21, "magnetic_order": "none"}, "notes_on_the_results": {"notes": ["VASP then ran DD-RSH-CAM on three of the defect's structures and on the perfect cell, with the atoms held. Those are the states that were stable in r²SCAN or might become so, and the hybrid hasn't tested any other charge. The valence-band top is the perfect cell's highest level, moved by r²SCAN's step from its k-point to the true top, and the gap of 1.1 eV is DD-RSH-CAM's by our DFT code. These values leave out spin–orbit coupling, which narrows the ground state's gap by 0.73 eV. DD-RSH-CAM's share of exact exchange falls from 100% at short range to 7% at long range, which is the inverse of the crystal's electronic permittivity, and is half way between at 0.4 Å.", "As the Fermi level rises through the gap, the defect's charge goes from +1 to 0. (+1/0) is shallow: no deeper state of its electron was found, and a hydrogen-like model with a calculated band mass of 0.28 free-electron masses binds it by under 0.01 eV. No negative state was found to be stable in the gap (though the crossing (+1/−1) lies only 0.22 eV inside the conduction band).", "Counting from the valence-band top, the study from r²SCAN+rVV10's energies, in HSE06's gap of 1.2 eV, has (+1/0) shallow, under 0.01 eV from the conduction-band bottom by a hydrogen-like model.", "At a charge of +1, it has 3 Bi at 2.49 Å, where Te had 3 Bi at 3.00 Å, and lies 1.2 Å off the site.", "In DD-RSH-CAM some of the charge is in a band at a charge of 0, so that state is left out.", "These further numbers aren't settled. A state at a charge of 0 isn't counted, since some of the charge is in a band. If it is counted, then by DD-RSH-CAM's own states, at +1, 0 and −1, (+1/0) lies 0.19 eV inside the conduction band. The energy of so spread an electron depends on the cell. At its one k-point, the perfect crystal's lowest empty level lies 0.45 eV above the conduction-band bottom, and the electron gains up to 0.11 eV by exchange with itself."]}, "run_times": {"this_property": ["Our DFT code, r²SCAN DFPT permittivity and Born charges with their ground state (5 atoms, 200 k-points, 675-point k-mesh for the density and further k-points of its own for the field's response): 26 s on 16 vCPUs (AMD EPYC).", "Our DFT code, RPA@r²SCAN dielectric matrix at one q-point with its ground state (5 atoms, 4 k-points, 1,292 empty bands, 150 eV screening cutoff): 6 s on 16 vCPUs (AMD EPYC).", "Our DFT code, DD-RSH-CAM single point (5 atoms, 121 k-points): 53 s on 16 vCPUs (Intel Xeon).", "Our DFT code, DD-RSH-CAM's screened stand-in single point with band energies (5 atoms, 121 k-points, bands at 4 k-points): 67 s on 16 vCPUs (AMD EPYC).", "Our DFT code, r²SCAN single point, 2 runs (5 atoms): 4 s (100 k-points) and 9 s (338 k-points) on 4 vCPUs.", "Our DFT code, r²SCAN single point with band energies, 3 runs (5 atoms): from 5 s (200 k-points, bands at 7 k-points) to 20 s (200 k-points, bands at 104 k-points) on 4 vCPUs (Intel Xeon), summing to 31 s.", "Our DFT code, HSE06 single point with band energies (5 atoms, 121 k-points, bands at 4 k-points): 70 s on 16 vCPUs (Intel Xeon).", "Our DFT code, r²SCAN DFPT Γ-point phonons, permittivity and Born charges with their ground state (5 atoms, 200 k-points, 675-point k-mesh for the density and further k-points of its own for the field's response): 1.7 min on 4 vCPUs (AMD EPYC).", "pydefect, finite-size charge corrections, 13 runs: 2 to 4 s each on 4 vCPUs (AMD EPYC), summing to 35 s.", "Its runs, timed or not, include those on the perfect crystal, and the semilocal search for the defect's structures."]}}